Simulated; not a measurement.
{"formula": "C8H14ClN3O4", "space_group": "P-1", "property": "orbital make-up of the electronic states", "method": {"name": "r²SCAN+rVV10, with Löwdin's projections of the states", "program": "our DFT code", "known_error": "In our tests on 61 crystals, our DFT code and VASP agreed within 0.05 eV on a centre and 1 point on a share nine times in ten, but another choice of orbitals often changes a share by 10 to 60% of itself, and typically moves a centre by 0.1 eV, or by 0.3 for an early metal's d and 0.7 for a metal's p."}, "notes": ["Our DFT code projects the states on free atoms' orbitals, made orthogonal by Löwdin's method, and our own script averages over energy, so counts and shares are approximate.", "A shell's centre is the mean energy of the middle 80% of its filled states, over all its element's atoms, and its marks are the means around their 10% and 90% points. Its count includes its share of the bonds, so a formally empty shell has one too.", "Energies are from the valence-band top, and states are counted down to −12 eV. A shell may have gaps between its marks, so its centre is a mean and needn't be a level. Weight in a distant band can pull a mark far out, and the centre too.", "The shares of the highest filled and the lowest empty state are means over any states that are degenerate with them. Those within 0.3 eV can differ, since a flatter band nearby can outweigh that state.", "The rest of the states lies in shells that aren't named, such as most elements' outer s, or in no orbital, as between the atoms.", "The remaining notes are on the crystal's structure and ground state.", "In a crystal of molecules, the gap in r²SCAN+rVV10 was typically 35 to 45% narrower than by G₀W₀ in our tests."], "caution": "Some of these results are doubtful; see the notes after them.", "values": {"filled_shells": {"C 2p": {"electrons_per_atom": 2.6, "centre_eV": -4.87, "lower_mark_eV": -9.1, "upper_mark_eV": -2.5}, "H 1s": {"electrons_per_atom": 0.6, "centre_eV": -4.81, "lower_mark_eV": -9.6, "upper_mark_eV": -2.1}, "O 2p": {"electrons_per_atom": 4.6, "centre_eV": -3.28, "lower_mark_eV": -7.1, "upper_mark_eV": -0.7}, "N 2p": {"electrons_per_atom": 3.2, "centre_eV": -6.15, "lower_mark_eV": -10.5, "upper_mark_eV": -0.9}, "Cl 3p": {"electrons_per_atom": 5.7, "centre_eV": -0.26, "lower_mark_eV": -1.0, "upper_mark_eV": 0.0}}, "shares_within_0.3_eV_of_the_valence_band_top_percent": {"Cl 3p": 77, "O 2p": 15, "N 2p": 3, "C 2p": 3, "H 1s": 1, "the rest": 1}, "shares_within_0.3_eV_of_the_conduction_band_bottom_percent": {"C 2p": 58, "O 2p": 33, "N 2p": 2, "H 1s": 1, "the rest": 5}, "shares_of_the_highest_filled_state_percent": {"Cl 3p": 89, "O 2p": 6, "N 2p": 3, "C 2p": 1, "H 1s": 1, "the rest": 1}, "shares_of_the_lowest_empty_state_percent": {"C 2p": 58, "O 2p": 33, "N 2p": 2, "H 1s": 2, "the rest": 6}}, "structure": {"cell": {"a": 7.417, "b": 7.646, "c": 11.459, "alpha": 82.11, "beta": 78.52, "gamma": 58.69}, "sites": [["C", "2i", 0.0069, 0.0161, 0.2502], ["C", "2i", 0.0115, 0.1149, 0.6412], ["C", "2i", 0.2042, 0.8328, 0.7994], ["C", "2i", 0.2735, 0.9489, 0.8583], ["C", "2i", 0.3701, 0.6959, 0.7015], ["C", "2i", 0.3309, 0.3592, 0.4561], ["C", "2i", 0.4544, 0.1404, 0.8374], ["C", "2i", 0.4664, 0.092, 0.3177], ["H", "2i", 0.0669, 0.1098, 0.2717], ["H", "2i", 0.0434, 0.7972, 0.9605], ["H", "2i", 0.0551, 0.2219, 0.6621], ["H", "2i", 0.0875, 0.6313, 0.8599], ["H", "2i", 0.1186, 0.9188, 0.1772], ["H", "2i", 0.1452, 0.7947, 0.3874], ["H", "2i", 0.124, 0.0244, 0.5663], ["H", "2i", 0.1713, 0.4252, 0.4339], ["H", "2i", 0.2897, 0.5115, 0.0172], ["H", "2i", 0.3069, 0.2509, 0.8888], ["H", "2i", 0.3601, 0.4774, 0.4732], ["H", "2i", 0.3514, 0.2559, 0.534], ["H", "2i", 0.4233, 0.9457, 0.1052], ["H", "2i", 0.5056, 0.2177, 0.7638], ["O", "2i", 0.1982, 0.0032, 0.9607], ["O", "2i", 0.3437, 0.5573, 0.9379], ["O", "2i", 0.3629, 0.5534, 0.6721], ["O", "2i", 0.3438, 0.0421, 0.3759], ["N", "2i", 0.1552, 0.7034, 0.8929], ["N", "2i", 0.4108, 0.0007, 0.789], ["N", "2i", 0.5135, 0.7537, 0.6456], ["Cl", "2i", 0.1198, 0.4674, 0.1589]], "relaxed_in": "r²SCAN+rVV10", "starting_structure": "a measured one from the Crystallography Open Database"}, "ground_state": {"method": "r²SCAN+rVV10", "program": "our DFT code", "energy_above_hull_meV_per_atom": 235, "magnetic_order": "none"}, "notes_on_the_results": {"notes": ["What a shell has below the lowest energy that is counted, as in the 2s bands of N, O and F, is left out, so its count can be short. That limit may run through a band here, so the marks and centres of N 2p may depend on it."]}, "run_times": {"this_property": ["Our DFT code, r²SCAN+rVV10 single point with density of states (60 atoms, 48 k-points, 405-point k-mesh for the density of states): 2.8 min on 16 vCPUs (AMD EPYC)."]}}